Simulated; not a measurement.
{"formula": "BaNiC2", "space_group": "Amm2", "property": "effective masses", "method": {"name": "r²SCAN without spin–orbit coupling or phonons, as the bare bands' conductivity masses, averaged over each edge's carriers at 300 K", "program": "The DFT code and BoltzTraP2 26.3.1", "known_error": "We have no test on the edges of a gap that may lie between d levels, whose masses depend strongly on the functional."}, "notes": ["A carrier's mass is the harmonic mean over directions.", "The distance to the next band is the least at one k-point, among the states within 0.1 eV of the edge.", "Coordinates of k are in the reciprocal axes of the conventional cell.", "The remaining notes are on the crystal's structure and ground state.", "In an intermetallic compound, boride, carbide or silicide of a transition metal, the gap in r²SCAN can be too wide as well as too narrow."], "caution": "Some of these results are doubtful; see the notes after them.", "values": {"electron_mass_mₑ": 1.2, "electron_masses_by_direction_mₑ": {"along b": 1.1, "along a": 1.2, "along c": 1.4}, "electron_density_of_states_mass_mₑ": 3.8, "effective_density_of_conduction_states_at_300_K_per_cm3": 1.9e+20, "conduction_bottom_at": "near k = (0.5, 0.37, 0.4)", "distance_to_the_next_conduction_band_eV": 1.37, "hole_mass_mₑ": 1.7, "hole_masses_by_direction_mₑ": {"along c": 0.79, "along a": 3.4, "along b": 4.7}, "hole_density_of_states_mass_mₑ": 3.4, "effective_density_of_valence_states_at_300_K_per_cm3": 1.5e+20, "valence_top_at": "near k = (0.5, 0.12, 0)", "distance_to_the_next_valence_band_eV": 0.69}, "structure": {"cell": {"a": 4.395, "b": 4.628, "c": 6.192}, "sites": [["Ba", "2a", 0, 0, 0], ["Ni", "2b", 0.5, 0, 0.3761], ["C", "4e", 0.5, 0.1431, 0.6822]], "relaxed_in": "r²SCAN", "starting_structure": "a calculated one from the Alexandria database"}, "ground_state": {"method": "r²SCAN", "program": "dft", "energy_above_hull_meV_per_atom": 51, "magnetic_order": "none"}, "notes_on_the_results": {"notes": ["HSE06 puts the valence top near k = (0.5, 0.23, 0), so the holes' masses may differ from these.", "The gap of these bands, 0.42 eV, is well under HSE06's with spin–orbit coupling, 0.79, but HSE06 can overstate the gaps of such compounds, so either may be the nearer.", "The remaining notes are on the crystal's structure and ground state.", "Another structure of this formula, one from our own calculations in space group P4/nmm, lies 22 meV per atom below the crystal."]}, "run_times": {"this_property": ["r²SCAN single point with band energies, 6 runs (4 atoms, 384 k-points): from 6 s (bands at 2 k-points) to 20 s (bands at 287 k-points) on 4 vCPUs (AMD EPYC), summing to 77 s.", "BoltzTraP2, band interpolation and Boltzmann transport (4 atoms, 2 bands, 651 irreducible k-points): 10 s on 4 vCPUs (Intel Xeon).", "Together these used 5.8 vCPU-minutes."]}}